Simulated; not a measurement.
{"formula": "NaZnF3", "space_group": "Pnma", "property": "Seebeck coefficient against doping and temperature", "of": {"carriers": "holes"}, "method": {"name": "Boltzmann equation at a constant relaxation time, on r²SCAN's bands with spin–orbit coupling", "program": "The DFT code and BoltzTraP2 26.3.1", "known_error": "In our only tests with gaps over 1 eV in r²SCAN, on three oxides and TiCoSb, whose gaps reach 2.2 eV, it fell short of all 14 measured coefficients, typically by a third."}, "notes": ["BoltzTraP2 interpolated the bands from 197 k-points that symmetry leaves distinct, and misses further points near the edges by about 2 meV.", "Each mass is that of one parabolic band with as many holes and the same conductivity or Seebeck coefficient.", "The values without an axis are for grains of all orientations side by side.", "While one sign of carrier conducts, the coefficient depends on how the relaxation time changes with energy, and not on its length. The second set of values has scattering in proportion to the density of states, which in doped crystals missed measurements by more, nearly always falling short, and sometimes had the wrong sign.", "Doping only moves the Fermi level in the static crystal's bands, which is crude at 10²¹ per cm³. Phonon drag and polarons are left out, and whether the crystal can be so doped or so heated isn't calculated.", "The remaining notes are on the crystal's structure and ground state.", "The gap of a halide in r²SCAN is typically 25 to 35% too narrow, by our tests."], "caution": "Some of these results are doubtful; see the notes after them.", "values": {"net_doping_per_cm3": [1e+18, 1e+19, 1e+20, 1e+21], "seebeck_coefficient_microvolt_per_K": {"300 K": [746, 547, 350, 158], "600 K": [808, 609, 411, 213], "900 K": [839, 640, 442, 243]}, "seebeck_coefficient_with_scattering_by_density_of_states_microvolt_per_K": {"300 K": [688, 491, 301, 144], "600 K": [791, 593, 396, 205], "900 K": [831, 632, 434, 238]}, "seebeck_coefficient_by_axis_microvolt_per_K": {"a": {"300 K": [734, 536, 340, 152], "600 K": [803, 604, 406, 210], "900 K": [836, 638, 439, 241]}, "b": {"300 K": [775, 577, 377, 169], "600 K": [819, 621, 422, 222], "900 K": [846, 648, 449, 249]}, "c": {"300 K": [736, 538, 342, 153], "600 K": [803, 604, 406, 209], "900 K": [834, 636, 438, 239]}}, "conductivity_over_relaxation_time_1e18_per_ohm_m_s": {"300 K": [0.015, 0.15, 1.5, 15], "600 K": [0.014, 0.14, 1.4, 14], "900 K": [0.013, 0.13, 1.3, 13]}, "conductivity_over_relaxation_time_by_axis_1e18_per_ohm_m_s": {"a": {"300 K": [0.018, 0.18, 1.8, 17], "600 K": [0.016, 0.16, 1.6, 16], "900 K": [0.015, 0.15, 1.5, 15]}, "b": {"300 K": [0.012, 0.12, 1.2, 13], "600 K": [0.013, 0.13, 1.3, 13], "900 K": [0.013, 0.13, 1.3, 13]}, "c": {"300 K": [0.015, 0.15, 1.5, 14], "600 K": [0.014, 0.14, 1.4, 13], "900 K": [0.013, 0.13, 1.3, 13]}}, "fermi_level_below_the_valence_band_top_eV": {"300 K": [-0.15, -0.09, -0.03, 0.04], "600 K": [-0.36, -0.24, -0.12, 0.01], "900 K": [-0.59, -0.41, -0.23, -0.04]}, "conductivity_mass_in_electron_masses": {"300 K": [1.9, 1.9, 1.9, 1.9], "600 K": [2.0, 2.0, 2.0, 2.0], "900 K": [2.1, 2.1, 2.1, 2.1]}, "seebeck_mass_in_electron_masses": {"300 K": [7.0, 7.1, 7.0, 6.6], "600 K": [5.7, 5.7, 5.7, 5.4], "900 K": [4.8, 4.8, 4.8, 4.6]}, "highest_power_factor_over_relaxation_time_1e10_W_per_m_K2_s": {"300 K": 37, "600 K": 63, "900 K": 78}, "doping_at_that_power_factor_per_cm3": {"300 K": 9e+20, "600 K": 1e+21, "900 K": 1e+21}, "seebeck_coefficient_at_that_power_factor_microvolt_per_K": {"300 K": 167, "600 K": 213, "900 K": 243}, "gap_of_these_bands_eV": 4.63}, "structure": {"cell": {"a": 5.584, "b": 7.719, "c": 5.364}, "sites": [["Na", "4c", 0.0613, 0.25, 0.4821], ["Zn", "4a", 0, 0, 0], ["F", "4c", 0.4606, 0.25, 0.6087], ["F", "8d", 0.1997, 0.5568, 0.6954]], "relaxed_in": "r²SCAN", "starting_structure": "a measured one from the Crystallography Open Database"}, "ground_state": {"method": "r²SCAN", "program": "dft", "energy_above_hull_meV_per_atom": 0, "magnetic_order": "none"}, "notes_on_the_results": {"notes": ["The bands have a gap of 4.63 eV, against a gap of 4.64 eV without spin–orbit coupling.", "Within 0.3 eV of their top, the valence bands have maxima at Γ (one valley), at the zone-boundary point k = (0, 0.5, 0) (one valley, 0.02 eV lower), at the zone-boundary point k = (0.5, 0, 0.5) (one valley, 0.03 eV lower) and at Γ (one valley, 0.04 eV lower). Here k is in the reciprocal axes of the conventional cell. Valleys with a barrier of under 15 meV between them count as one.", "The highest power factor is sought among the dopings of 10¹⁷ to 10²¹ per cm³ that give the coefficient the carriers' own sign, and leave the Fermi level within 0.5 eV of the gap. At 600 and 900 K it is still rising at one of those limits."]}, "run_times": {"this_property": ["r²SCAN+SOC single point with band energies, 3 runs (20 atoms, 36 k-points): from 13 s (bands at 31 k-points) to 56 s (bands at 156 k-points) on 16 vCPUs, summing to 89 s.", "BoltzTraP2, band interpolation and Boltzmann transport (20 atoms, 10 bands, 197 irreducible k-points): 4 s on 4 vCPUs (Intel Xeon).", "BoltzTraP2, band interpolation and search for valleys (20 atoms, 10 bands, 197 irreducible k-points): 2 s on 4 vCPUs (Intel Xeon).", "Together these used 24 vCPU-minutes."]}}